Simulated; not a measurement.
{"formula": "Ba3Sc2HfO9", "space_group": "P-3m1", "property": "magnetic moments under pressure", "method": {"name": "r²SCAN, from cells of slightly less and more volume with the shape and atoms relaxed, at 0 K", "program": "dft", "known_error": "In our tests of r²SCAN on three strongly magnetic metals, the net moment's fall with pressure was within 12% of the measured one in two of them, but three times too small in YFe₂, and in 29 crystals whose d ln m/d ln V was 1 or more, another meta-GGA found no magnetic order in half, and typically differed by a factor of two in the rest."}, "notes": ["The values leave out spin–orbit coupling.", "The remaining notes are on the crystal's structure and ground state.", "r²SCAN can give a metal moments that are too large, or that the real one lacks, and can choose the wrong order."], "caution": "The crystal's structure or ground state is in some doubt; see the notes after the results.", "structure": {"cell": {"a": 5.908, "c": 7.255}, "sites": [["Ba", "1a", 0, 0, 0], ["Ba", "2d", "1/3", "2/3", 0.33], ["Sc", "2d", "1/3", "2/3", 0.8291], ["Hf", "1b", 0, 0, 0.5], ["O", "3e", 0.5, 0, 0], ["O", "6i", 0.1654, 0.8346, 0.6656]], "relaxed_in": "r²SCAN", "starting_structure": "a calculated one from the Alexandria database"}, "values": {"log_moment_slope_with_log_volume": 0.32, "hydrostatic_bulk_modulus_GPa": 138}, "ground_state": {"method": "r²SCAN", "program": "dft", "energy_above_hull_meV_per_atom": 65, "magnetic_order": "ferromagnetic"}, "notes_on_the_results": {"notes": ["With 2% less and more volume (steps of 0.02 in ln V), and the shape and atoms relaxed, in the same magnetic order, the pressure changes by +2.88 and −2.64 GPa, which is a bulk modulus of 138 GPa. Each 1% of volume changes a by 0.33% and c by 0.35%.", "The integral of the spin density's size, which is 0.16 μB per atom, changes by −0.63% when squeezed and by +0.64% when stretched, so d ln m/d ln V is 0.32. The net moment doesn't change.", "The remaining notes are on the crystal's structure and ground state.", "The ground state's Fermi level lies about 0.4 eV below a gap of about 4.3 eV, with 2 holes between them for every 15 atoms. The crystal's carriers and moments are those of holes in its anions' p bands. A functional without exact exchange spreads such holes too far, and so can a hybrid on the same symmetric structure. A real crystal would probably trap them, on single anions or in bonds between two, and not be a magnetic metal."]}, "run_times": {"this_property": ["r²SCAN relaxation in a fixed cell, 5 runs (15 atoms, 525 k-points, spin-polarised): from 25 s (3 steps) to 39 s (5 steps) on 16 vCPUs (AMD EPYC), summing to 2.6 min."]}}